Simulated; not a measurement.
{"formula": "Rb2MnZr3S8", "space_group": "R3m", "property": "magnetic ground state among collinear orders", "method": {"name": "r²SCAN+rVV10", "program": "dft", "known_error": "On insulators without a U in our tests, it told rightly whether a magnet has a net moment or is an antiferromagnet in 124 of 135, missed measured ordered moments by 0.4 μB on average, and gave an order to 9 of 22 that really have none. Its competing phases and elements may have used any of our builds. Put on one zero, their energies agreed within 0.13 meV per atom in nine of ten, but about one magnetic run in fifty ended in another state."}, "notes": ["The moments are spins alone, and a site's is that within a sphere whose radius is about 0.4 of its atom's shortest bond.", "Without a U, the gap in r²SCAN+rVV10 of a compound with moments on an open d shell can be several times too narrow.", "The nearest spins form triangles, whose three spins can't all be opposed. So a non-collinear order, which this search leaves out, may be lower."], "caution": "Some of these results are doubtful; see the notes after them.", "values": {"magnetic_order": "antiferromagnetic", "kind_of_order_is_decided_in_this_method": true, "net_moment_μB_per_formula_unit": 0.0, "site_moments_μB": {"Mn": [4.32, -4.32]}, "list_of_orders": [{"order": "the ground state's order (spins opposed in 2/3 of the Mn–Mn pairs at 7.43 Å and 1/3 at 9.21 Å)", "energy_meV_per_magnetic_atom": -7.7}, {"order": "spins opposed in 2/3 of the Mn–Mn pairs at 7.43 Å and 2/3 at 9.21 Å", "energy_meV_per_magnetic_atom": -7.6}, {"order": "spins opposed in none of the Mn–Mn pairs at 7.43 Å and all at 9.21 Å", "energy_meV_per_magnetic_atom": -0.1}, {"order": "parallel spins", "energy_meV_per_magnetic_atom": 0}]}, "structure": {"cell": {"a": 7.426, "c": 24.452}, "sites": [["Rb", "3a", 0, 0, 0], ["Rb", "3a", 0, 0, 0.3473], ["Mn", "3a", 0, 0, 0.504], ["Zr", "9b", 0.1645, 0.8355, 0.8325], ["S", "3a", 0, 0, 0.2224], ["S", "3a", 0, 0, 0.7719], ["S", "9b", 0.165, 0.835, 0.1084], ["S", "9b", 0.1696, 0.8304, 0.5585]], "relaxed_in": "r²SCAN+rVV10", "starting_structure": "a calculated one from the Alexandria database"}, "ground_state": {"method": "r²SCAN+rVV10", "program": "dft", "energy_above_hull_meV_per_atom": 14}, "notes_on_the_results": {"notes": ["By their coarse meshes of k-points, the list's energies can be several meV off.", "Spins are opposed in 2/3 of the Mn–Mn pairs at 7.43 Å and in 1/3 at 9.21 Å. The spins form alternating (101) layers, 6.2 Å apart. With its spins parallel, the net moment is 5.00 μB per formula unit, which counts the spin outside the spheres too.", "This is the lowest state found from four collinear starts. The list's distances and energies, per Mn, are from rougher runs with fewer k-points, on the structure relaxed from parallel spins. With the full k-points, and relaxed only where that promised a gain, this state lies 7.5 meV per Mn below parallel spins. Relaxing this order promised next to no gain, so its structure is the one to which the parallel start relaxed."]}}